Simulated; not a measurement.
{"formula": "FePdPtAg", "space_group": "P4mm", "property": "optical response and colour of a metal", "method": {"name": "r²SCAN", "program": "dft", "known_error": "In our tests on 21 metals, its reflectance near 633 nm missed the measured one by 4 percentage points in the median, but by 19 to 28 in copper, TiN and AuAl₂, and in an earlier test by 38 in VN."}, "notes": ["The spectrum is that of independent particles, without local fields or spin–orbit coupling. The free electrons' damping isn't calculated, but taken as 0.1 eV. The transitions between bands are smeared by 0.1 eV, and their lifetimes, which would smooth peaks and dips, are left out.", "A reflectance is a flat surface's at normal incidence, and the colour is that of its mirror reflection in daylight. They and ε are means over polarisations. The film is free-standing and has that mean ε, and the sunlight is AM1.5G. The sphere is far smaller than the wavelength, and a value for a range is a mean over photon energy. The dip is the lowest clear local minimum from 390 to 750 nm, and its place is only rough.", "r²SCAN puts the filled d bands of Ag too high, so any transitions from them begin too low, in a true metal by some tenths of an eV. These are the figures of the magnetic order that is given, and can change much with that order. The plasma energy and colour can be far off if the moments are false.", "The lowest plasmon is taken as the first energy at which ε₁ rises through zero with an ε₂ under 2, or under 5 if that zero is sharp.", "The remaining notes are on the crystal's structure and ground state.", "r²SCAN puts the magnetic metals Cr, Fe and Co too low in energy beside many of their compounds, so one that has been made can seem unstable, most of all where that element is among its competing phases.", "r²SCAN can give a metal moments that are too large, or that the real one lacks, and can choose the wrong order."], "structure": {"cell": {"a": 2.878, "c": 7.298}, "sites": [["Fe", "1a", 0, 0, 0], ["Pd", "1b", 0.5, 0.5, 0.2241], ["Pt", "1b", 0.5, 0.5, 0.7802], ["Ag", "1a", 0, 0, 0.4987]], "relaxed_in": "r²SCAN", "starting_structure": "a calculated one from the Alexandria database"}, "values": {"unscreened_plasma_energy_of_free_electrons_eV": 6.08, "least_unscreened_plasma_energy_over_polarisations_eV": 5.96, "polarisation_of_plasmon_and_onset": "none, as they are those of the mean ε", "lowest_plasmon_eV": null, "interband_onset_eV": null, "reflectance_percent": {"450 nm": 62, "550 nm": 57, "633 nm": 59, "650 nm": 60}, "permittivity_at_633_nm": {"ε1": -5.1, "ε2": 22}, "dip_in_reflectance": {"wavelength_nm": 560, "reflectance_percent": 56}, "interband_ε2": {"0.5 eV": 36, "0.75 eV": 38, "1 eV": 33, "1.25 eV": 22, "1.5 eV": 23, "2 eV": 21, "3 eV": 14, "5 eV": 4.9}, "plasmonic_quality_−ε1/ε2_at_633_nm": 0.23, "colour_CIELAB": {"L*": 80, "a*": 2, "b*": -4, "C*": 4}, "sunlight_absorbed_by_an_opaque_piece_percent": 35, "daylight_through_a_10_nm_film_percent": 20, "width_of_hyperbolic_range_eV": 0.0, "absorption_of_a_small_sphere_in_water_um2_per_um3": {"400 to 700 nm": 14, "700 to 1350 nm": 4.9}, "mean_interband_ε2_from_800_to_2500_nm": 30}, "ground_state": {"method": "r²SCAN", "program": "dft", "energy_above_hull_meV_per_atom": 33, "magnetic_order": "ferromagnetic"}, "notes_on_the_results": {"notes": ["The free electrons' plasma energy is 6.08 eV (6.0 across c and 6.3 along c). The mean ε₁ first rises through zero at 8.05 eV, but with an ε₂ of 2.8 that is too damped to count as a plasmon. With such a loss a zero counts only if its width is under a fifth of its energy, and this one's width is more than that energy. The mean ε has no plasmon up to 24 eV.", "The mean ε₂ of the transitions between bands is already over 1 at 0.3 eV, the lowest energy that is looked at, so no onset is given.", "At 633 nm, depending on the polarisation, it reflects 62% across c and 54% along c, a contrast of 8 points.", "The absorption of a small sphere of it in water has no strong, clear peak between 0.5 and 5 eV, but rises to 106 μm² per μm³ by 5 eV. The sphere's plasmon needs ε₁ near −3.5 and a small ε₂.", "From 7.74 eV to 8 eV, the highest that is looked at, ε₁ is negative for one polarisation and positive for another, and that is the widest of several such stretches. But to count as hyperbolic it has to be larger in size than ε₂ in both, and no such range is 0.05 eV wide. Within that stretch it comes nearest at 7.94 eV, where ε is −0.15 + 2.9i across c and 0.14 + 2.8i along c."]}, "run_times": {"this_property": ["r²SCAN single point with independent-particle optics (4 atoms, 4,096 k-points, 74 bands, k·p interpolation between the k-points, spin-polarised): 4.8 min on 4 vCPUs (AMD EPYC)."]}}